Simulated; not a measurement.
{"formula": "Zn3BeSe4", "space_group": "I-42m", "property": "orbital make-up of the electronic states", "method": {"name": "r²SCAN, with Löwdin's projections of the states", "program": "our DFT code", "known_error": "In our tests on 61 crystals, our DFT code and VASP agreed within 0.05 eV on a centre and 1 point on a share nine times in ten, but another choice of orbitals often changes a share by 10 to 60% of itself, and typically moves a centre by 0.1 eV, or by 0.3 for an early metal's d and 0.7 for a metal's p."}, "notes": ["Our DFT code projects the states on free atoms' orbitals, made orthogonal by Löwdin's method, and our own script averages over energy, so counts and shares are approximate.", "A shell's centre is the mean energy of the middle 80% of its filled states, over all its element's atoms, and its marks are the means around their 10% and 90% points. Its count includes its share of the bonds, so a formally empty shell has one too.", "In our tests against measurement (in arXiv:1505.05245 and arXiv:2007.11150), r²SCAN put the d states of Zn and Cd 1.6 to 3.2 eV too high.", "Energies are from the valence-band top, and states are counted down to −17 eV. A shell may have gaps between its marks, so its centre is a mean and needn't be a level. Weight in a distant band can pull a mark far out, and the centre too.", "The shares of the highest filled and the lowest empty state are means over any states that are degenerate with them. Those within 0.3 eV can differ, since a flatter band nearby can outweigh that state.", "These states are calculated without spin–orbit coupling, which would split Se 4p.", "The remaining notes are on the crystal's structure and ground state.", "The gap in r²SCAN is typically 20 to 30% too narrow, by our tests."], "caution": "Some of these results are doubtful; see the notes after them.", "values": {"filled_shells": {"Zn 3d": {"electrons_per_atom": 10.0, "centre_eV": -6.39, "lower_mark_eV": -6.6, "upper_mark_eV": -5.9}, "Se 4p": {"electrons_per_atom": 5.0, "centre_eV": -2.55, "lower_mark_eV": -5.3, "upper_mark_eV": -0.8}}, "shares_within_0.3_eV_of_the_valence_band_top_percent": {"Se 4p": 91, "Zn 3d": 5, "the rest": 3}, "shares_within_0.3_eV_of_the_conduction_band_bottom_percent": {"Se 4p": 8, "the rest": 92}, "shares_of_the_highest_filled_state_percent": {"Se 4p": 92, "Zn 3d": 6, "the rest": 2}, "shares_of_the_lowest_empty_state_percent": {"Se 4p": 3, "the rest": 97}}, "structure": {"cell": {"a": 5.542, "c": 11.049}, "sites": [["Zn", "2a", 0, 0, 0], ["Zn", "4d", 0, 0.5, 0.25], ["Be", "2b", 0, 0, 0.5], ["Se", "8i", 0.2342, 0.2342, 0.3815]], "relaxed_in": "r²SCAN", "starting_structure": "a calculated one from the Alexandria database"}, "ground_state": {"method": "r²SCAN", "program": "our DFT code", "energy_above_hull_meV_per_atom": 10, "magnetic_order": "none"}, "notes_on_the_results": {"notes": ["The rest of the states lies in shells that aren't named, such as most elements' outer s, or in no orbital, as between the atoms. At the conduction-band bottom it is so large that the named shells are a poor description. Most metals' empty p shells aren't projected on, so their neighbours' counts and shares take in part of that weight."]}, "run_times": {"this_property": ["Our DFT code, r²SCAN single point with density of states (8 atoms, 5×5×5 k-mesh, 11×11×11 k-mesh for the density of states): 22 s on 16 vCPUs (AMD EPYC)."]}}